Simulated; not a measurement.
{"formula": "ZnNiGeO4", "space_group": "P4_122", "property": "refractive index and optical absorption", "method": {"name": "r²SCAN+U by independent particles, moved to HSE06's gap, without excitons, local fields, phonons or spin–orbit coupling", "program": "dft", "known_error": "We have no test on magnets, and in our tests on 54 other crystals with direct gaps over 1.2 eV, it missed the refractive index measured below the gap by 3% on average."}, "notes": ["In a magnet one shift for all transitions is crude, and those within an ion's own shell, which colour many such crystals, are missing.", "The onsets share the error of HSE06's gap. In our tests on 44 magnetic insulators of 3d metals, HSE06 missed the measured gap, mostly an edge of absorption, by 0.7 eV on average, and was usually too wide.", "The remaining notes are on the crystal's structure and ground state.", "In our tests on oxides of divalent Mn or Ni, the gap in r²SCAN with a U was mostly too narrow, by up to 1.8 eV.", "r²SCAN+U can choose the wrong magnetic order, or give one to a crystal that really has none."], "caution": "The crystal's structure or ground state is in some doubt; see the notes after the results.", "values": {"refractive_index_at_long_wavelengths": 1.96, "electronic_permittivity": 3.83, "refractive_index_at_589_nm": 2.0, "birefringence_at_long_wavelengths": 0.001, "birefringence_at_589_nm": 0.001, "abbe_number": 35, "onset_of_direct_absorption_at_1_per_μm_eV": 4.5, "onset_above_band_gap_eV": 0.85, "onset_of_direct_absorption_at_10_per_μm_eV": 5.09, "direct_absorption_at_589_nm_per_μm": 0, "efficiency_of_an_ideal_solar_cell_0.5_μm_thick_by_direct_absorption_percent": 0.0}, "structure": {"cell": {"a": 5.858, "c": 8.282}, "sites": [["Zn", "4a", 0, 0.2508, 0], ["Ni", "4b", 0.5, 0.2507, 0], ["Ge", "4c", 0.2515, 0.2515, 0.375], ["O", "8d", -0.0016, 0.2524, 0.7474], ["O", "8d", 0.2526, 0.4983, 0.5007]], "relaxed_in": "r²SCAN+U (U = 2.4 eV on Ni)", "starting_structure": "a calculated one from the Open Quantum Materials Database"}, "ground_state": {"method": "r²SCAN+U", "program": "dft", "energy_above_hull_meV_per_atom": 48, "magnetic_order": "antiferromagnetic"}, "notes_on_the_results": {"notes": ["Every transition is moved up by 1.14 eV, which makes the least direct gap 3.65 eV, as in HSE06. That is also its band gap.", "The transition across r²SCAN+U's least direct gap is forbidden or nearly so: its Kane energy 2|p|²/m is under 0.01 eV. The first transition at that point whose mean Kane energy is 1 eV or more lies 1.17 eV higher.", "Direct absorption that is under 1 per μm, but can still matter in a thick piece, begins at the least direct gap of 3.65 eV.", "The polarisations' onsets lie close together: their spread, from where one reaches 1 per μm to where all do, is 0.08 eV.", "Up to 11 eV, the mean ε₂, smoothed by 0.1 eV, has peaks of 3.5 at 6.3 eV and 2.9 at 7.4 eV.", "The remaining notes are on the crystal's structure and ground state.", "The crystal lies 48 meV per atom above another structure of this formula, one from OQMD in space group P4_122 too but with its atoms arranged differently."]}, "run_times": {"this_property": ["HSE06 single point with band energies (56 atoms, 8 k-points, bands at 2 k-points, spin-polarised): 85 s on 32 vCPUs (AMD EPYC).", "r²SCAN+U single point with independent-particle optics (56 atoms, 96 k-points, 48-point k-mesh for the optics, 449 bands, k·p interpolation between the k-points, spin-polarised): 3.5 min on 16 vCPUs (AMD EPYC).", "r²SCAN+U single point with independent-particle optics (56 atoms, 96 k-points, 1 k-point for the optics, 119 empty bands, spin-polarised): 6.7 min on 16 vCPUs (Intel Xeon).", "Together these used 3.5 vCPU-hours."]}}